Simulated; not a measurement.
{"property": "migration barrier of a dopant or an impurity", "host": "In2O3", "host_structure": "bixbyite", "guest": "Au", "defect": "interstitial Au", "charge": 1, "unpaired_electrons": 0, "choice_of_charge": "A rough first look in r²SCAN tried the charges +3, +1 and −1. This one was taken as the lowest of those over part of the gap. It needn't be the stable one at a given Fermi level.", "definition": "The highest point of the lowest path that was found on which the guest can travel without end in at least one direction, counted from the defect's lowest form (a form is a relaxed local minimum), at a fixed charge and spin. As for diffusion in equilibrium, the path needn't pass through that form, though a guest that starts there has to get out of it first. The guest may take a host atom's site while that atom stays beside it (within 3.3 Å for the lowest form, unless the path has a lower one, and about 4.7 Å on the way, or 0.3 Å more in the larger cell). It leaves out the energy to form the defect, and any trapping at others.", "method": "Plane-wave PAW DFT in our DFT code, on the host's r²SCAN lattice, with the supercell fixed and all atoms free. Forms were relaxed from many starts and joined by climbing-image elastic bands, in r²SCAN at 420 eV, in 80 sites with one mean-value k-point. The search then went on from its low forms and hops in 320 sites with one mean-value k-point. In all it took 111 relaxations and 53 bands in r²SCAN. r²SCAN's barrier is from single points on the deciding structures, at 520 eV with 2×2×2 k-points. HSE06's adds to each of those the change from r²SCAN to HSE06 in the 80-site cell, where both relaxed the forms and the bands. HSE06 had no search of its own. The barrier has no spin polarisation. Single points at 420 eV, with the searches' k-points, then tested the lowest form and the highest saddle against r²SCAN's triplet and, if that lay under 2.5 eV above, against a start with opposite spins. Warnings about magnetism can come from those. A charged cell has a uniform background, and no correction, which would nearly cancel in a barrier. There is no zero-point, thermal, spin–orbit or added dispersion term.", "known_errors": "Against measured barriers of interstitials, r²SCAN missed 13 in covalent semiconductors, mostly silicon, by 0.11 eV on average (at worst 0.75 too low); 5 of H, Li and He in TiO₂, SnO₂ and In₂O₃ by 0.42 eV on average (at worst 1.15 too low); and 10 loosely measured ones, most in nitrides, by 0.43 eV on average (at worst 1.15 too low). HSE06 did about as well. None was of a halogen or in HfO₂, ZrO₂ or Al₂O₃, and a measured barrier can include trapping or be along a harder direction. The search can miss a lower form or path. A second one, with other random starts and twice the effort, moved 3 of 97 barriers by over 0.1 eV. VASP, on the same structures, came within 0.02 eV of 18 r²SCAN barriers of closed-shell defects in hosts with a gap, on average, and 0.11 at worst.", "migration_barrier_eV": {"r2SCAN": 0.99, "HSE06": 0.93}, "r2SCAN_barrier_is_for_travel": "in all three dimensions", "directions": {"about": "These are r²SCAN's as relaxed, and those by extent count from form A. Directions and planes are in the conventional cell, and stand for their equivalents, which together may span more dimensions than one path does. All but the lowest had a lighter search, and so are upper bounds.", "r2SCAN_barriers_by_extent_of_travel_eV": {"in all three dimensions": 0.99}}, "path": {"about": "Structures and energies here are r²SCAN's as relaxed, before the final single points, and energies count from form A. A letter stands for all of a form's copies by symmetry, and a hop may be taken either way. Up to five of the lowest forms are listed, with those on the path. Other atoms than those named may lie well off their sites.", "forms": {"A": {"r2SCAN_energy_eV": 0.0, "is": "Au between the sites. Nearest to the guest are 2 O at 2.02 to 2.05 Å, 1 O at 2.43 Å and 1 In at 2.50 Å."}, "B": {"r2SCAN_energy_eV": 0.4, "is": "Au between the sites. Nearest to the guest are 3 O at 2.28 Å, 3 In at 2.58 Å and 3 O at 2.84 Å."}, "C": {"r2SCAN_energy_eV": 0.42, "is": "Au between the sites. Nearest to the guest are 2 O at 1.93 Å."}}, "hops": [{"hop": 1, "between": ["C", "A"], "largest_moves": "Au by 1.3 Å", "r2SCAN_energies_along_it_eV": [0.42, 0.99, 0.66, 0.41, 0.18, 0.0], "is_the_highest": true, "its_moments_or_occupations_change_on_the_way": true}, {"hop": 2, "between": ["A", "A"], "largest_moves": "Au by 1.5 Å", "r2SCAN_energies_along_it_eV": [0.0, 0.18, 0.38, 0.17, 0.0]}], "a_sequence_of_hops_that_repeats": [1, 1, 2], "at_the_highest_saddle": "Nearest to the guest are 2 O at 2.01 to 2.05 Å, 1 O at 2.42 Å and 1 In at 2.52 Å."}, "r2SCAN_as_relaxed_by_sites_in_the_supercell_eV": {"80": 1.01, "320": 0.99, "80, for the larger cell's form and saddle": 1.01}, "structures": {"about": "The cells are the host's r²SCAN ones. The atoms are those within 4.5 Å of the guest, in Å from it, as r²SCAN relaxed them. The saddle needn't lie beside the lowest form.", "space_group": "Ia-3 (206)", "conventional_cell_ang": [[10.157, 0.0, 0.0], [0.0, 10.157, 0.0], [0.0, 0.0, 10.157]], "supercell_ang": [[-10.157, 10.157, 10.157], [10.157, -10.157, 10.157], [10.157, 10.157, -10.157]], "lowest_form": ["Au 0.00 0.00 0.00", "O 1.70 -1.09 0.11", "O -1.24 1.63 -0.11", "O -0.41 -0.98 2.19", "In 0.88 0.80 -2.20", "In -2.22 0.50 1.48", "O 1.91 1.92 -0.67", "O -0.73 -0.91 -2.62", "In 0.56 -2.64 1.10", "In 0.49 2.70 1.00", "O -3.14 -0.51 -0.17", "O 1.93 1.45 2.14", "In 3.14 0.50 0.66", "O -0.85 1.84 2.59", "O -0.78 -3.21 -0.57", "In -2.28 -2.05 -1.54", "In 0.53 0.44 3.54", "O 2.14 -0.61 -2.96", "O -0.53 1.94 -3.12", "In 2.77 -2.16 -1.51", "In -1.73 3.09 -1.62", "O -0.43 4.21 -0.17", "O 1.97 -3.75 -0.19", "O -3.24 -0.98 2.63", "In -2.04 0.43 -3.79", "O 4.28 -0.96 -0.60", "O -0.91 -3.74 2.23", "In -1.67 -2.11 3.57"], "highest_saddle": ["Au 0.00 0.00 0.00", "O -1.89 -0.28 0.65", "O 1.11 1.71 0.19", "O 0.91 -0.95 -2.03", "In -0.45 0.52 2.42", "In -0.65 -2.28 -1.15", "In 2.49 0.66 -1.15", "O -1.52 1.89 -1.93", "O -1.90 -0.90 -2.33", "O 1.24 -0.83 2.78", "In -2.99 0.49 -1.00", "In -0.33 0.49 -3.20", "In 0.02 3.12 -1.04", "O 3.18 -0.78 0.41", "O 0.88 -3.19 -0.02", "O 1.26 1.84 -2.49", "In 2.20 -2.33 1.55", "O -1.90 -3.20 0.41", "O -1.61 -0.98 3.31", "In -2.98 -1.76 1.61", "O 0.86 1.99 3.17", "In 2.28 2.77 1.59", "O -2.00 1.90 2.82", "O 3.70 1.99 0.02", "O -3.89 1.87 0.46", "O -4.31 -0.94 0.01", "O -1.52 4.15 0.00", "O 3.72 -0.49 -2.38"]}, "warnings_in_any_run_including_those_set_aside": {"cutoff_below_recommended": "The cutoff of 420 eV is below the recommended 500 eV.", "lost_moment": "An atom or the cell lost its initial magnetic moment.", "barrier_in_doubt": "The path is highest at an end point, so it has no barrier, to the accuracy of force_tolerance.", "neb_electronic_states": "The barrier may be based on energies from two different electronic states.", "neb_end_point": "The first end point is at least 0.222 eV higher than another geometry on the same side of the energy maximum, so the barrier from this end point is underestimated."}, "run_times": ["a first look at one charge, with several r²SCAN relaxations side by side, in our DFT code (81 atoms): 402 s on 16 vCPUs (AMD EPYC).", "a stretch of the search, which is many r²SCAN relaxations and elastic bands, in our DFT code (81 atoms): 4,596 s on 16 vCPUs (AMD EPYC).", "r²SCAN single point, in our DFT code, 2 runs (81 atoms): 16 to 19 s each on 16 vCPUs (AMD EPYC).", "a stretch of the search, which is many r²SCAN relaxations and elastic bands, in our DFT code, 2 runs (321 atoms): 3,974 to 6,096 s each on 32 vCPUs (AMD EPYC).", "r²SCAN single point, at the higher cutoff and on the finer mesh, in our DFT code, 2 runs (321 atoms): 685 to 713 s each on 16 vCPUs (AMD EPYC).", "relaxations in r²SCAN and then in HSE06, in our DFT code (81 atoms): 92 s on 16 vCPUs (AMD EPYC).", "elastic bands in r²SCAN and then in HSE06, with their ends' relaxations, in our DFT code (81 atoms): 378 s on 16 vCPUs (AMD EPYC).", "HSE06 single point, in our DFT code (81 atoms): 57 s on 16 vCPUs (AMD EPYC).", "r²SCAN single points that test a closed shell against spin-polarised states, in our DFT code (321 atoms): 727 s on 32 vCPUs (AMD EPYC).", "r²SCAN and HSE06 single points that test a closed shell against spin-polarised states, in our DFT code, 2 runs (81 atoms): 335 to 366 s each on 16 vCPUs (AMD EPYC)."]}